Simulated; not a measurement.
{"material": "amorphous Zn₂₉Sn₂₈Zr₂₂Al₂₁ oxide", "nominal_atomic_percent": {"Al": 8.06, "O": 61.61, "Sn": 10.75, "Zn": 11.13, "Zr": 8.45}, "how_its_cells_were_made": "The learned potential PET-MAD-S 1.6 cooled 6 melts of about 99 atoms (starting temperature 3500 to 4100 K) at 78 to 91 K/ps, with its pressure corrected to DFT's, to 45% of their starting temperature, and then to 300 K in a few ps. VASP, in r²SCAN+rVV10 without spin, then relaxed each glass's atoms and volume at 0 K. Springs kept the hot anions from pairing. So fast a quench leaves more disorder than a real glass has, and the composition may really crystallise or unmix.", "cell": "Number 5 of 6. One cell's values scatter about the glass's.", "atoms_in_the_cell": {"Al": 8, "O": 61, "Sn": 10, "Zn": 11, "Zr": 9}, "structure": {"method": "A learned potential's quench, last relaxed in r²SCAN+rVV10 by our DFT code.", "cubic_cell_side_angstrom": 10.597, "positions_angstrom": {"Al": [[4.51, 2.07, 7.95], [5.15, 4.75, 8.51], [7.0, 2.07, 5.71], [9.93, 1.18, 4.53], [6.61, 0.76, 0.96], [4.45, 1.82, 4.97], [6.22, 3.32, 0.17], [1.33, 5.67, 5.93]], "O": [[9.94, 10.1, 6.7], [2.53, 5.37, 1.36], [8.29, 7.49, 6.54], [5.97, 1.47, 4.14], [5.74, 10.11, 2.03], [4.02, 3.98, 7.36], [0.45, 0.67, 1.21], [9.27, 0.5, 10.02], [0.88, 4.41, 7.08], [6.13, 6.52, 5.09], [1.92, 9.45, 5.95], [4.38, 0.68, 9.17], [5.23, 1.95, 0.99], [6.81, 7.57, 9.48], [9.11, 3.69, 5.35], [8.85, 6.0, 4.22], [4.19, 8.52, 10.23], [4.43, 8.5, 7.36], [10.52, 2.33, 3.22], [9.36, 8.68, 9.02], [8.75, 5.01, 7.62], [1.62, 7.97, 0.98], [4.54, 5.78, 9.78], [0.08, 10.29, 3.97], [2.89, 1.73, 7.16], [1.11, 5.07, 4.27], [10.31, 5.7, 2.02], [4.0, 3.46, 4.47], [2.66, 2.75, 1.89], [8.24, 0.92, 4.89], [3.93, 5.89, 3.78], [2.88, 8.73, 3.1], [6.94, 9.74, 7.51], [5.12, 7.36, 1.79], [1.8, 7.02, 8.97], [6.49, 3.81, 5.48], [0.31, 7.83, 3.58], [3.11, 0.89, 4.38], [9.7, 8.72, 1.4], [9.71, 6.22, 9.89], [2.48, 2.92, 9.81], [0.17, 1.7, 8.3], [7.23, 4.78, 10.16], [2.81, 10.56, 1.2], [8.03, 0.51, 2.1], [5.46, 9.16, 4.64], [0.53, 7.2, 6.37], [2.97, 6.27, 6.29], [8.25, 8.74, 4.02], [5.44, 3.12, 9.16], [5.52, 4.52, 1.41], [6.81, 10.23, 10.19], [8.59, 3.66, 2.21], [7.78, 6.5, 1.48], [6.06, 5.63, 7.33], [7.56, 2.2, 0.29], [10.27, 3.41, 0.17], [1.62, 9.86, 8.57], [8.1, 1.94, 7.26], [0.34, 1.86, 5.79], [5.4, 1.61, 6.51]], "Sn": [[9.35, 1.85, 1.2], [9.07, 7.35, 2.73], [9.94, 4.33, 3.61], [6.08, 6.35, 0.36], [6.95, 10.36, 3.72], [8.97, 4.94, 0.62], [1.32, 0.52, 6.98], [8.47, 6.92, 8.49], [4.09, 9.07, 1.54], [3.45, 1.57, 0.26]], "Zn": [[2.2, 3.42, 7.95], [2.96, 6.73, 10.47], [5.25, 7.38, 3.67], [8.46, 9.35, 0.12], [1.57, 6.51, 2.69], [0.62, 0.33, 9.84], [0.34, 7.78, 10.06], [1.83, 1.81, 3.37], [3.47, 9.62, 4.74], [6.3, 8.25, 6.26], [1.48, 3.91, 0.59]], "Zr": [[9.83, 3.2, 7.22], [4.63, 5.11, 5.66], [0.95, 9.5, 2.22], [7.71, 5.36, 5.87], [10.04, 8.57, 5.4], [8.59, 0.12, 8.13], [2.44, 8.02, 7.43], [5.39, 9.45, 8.91], [3.91, 4.34, 2.55]]}}, "density": {"method": "The volume that VASP's r²SCAN+rVV10 gave after the learned potential's quench.", "known_error": "It was 4% from the measured density (root mean square) in 45 oxide glasses and dense films.", "g_per_cm3": 5.47}, "thermal_conductivity": {"method": "Calculated by the harmonic theory of Allen and Feldman, in r²SCAN+rVV10 without spin, by our plane-wave PAW DFT code. That relaxed the cell's atoms again at its volume, to 0.003 eV/Å, and found its force constants by perturbation theory, at 500 eV and Γ. They were interpolated to 4×4×4 wavevectors, with the long-ranged forces of the Born charges. A mode's diffusivity sums its couplings to the others by the heat flux, and we gave that sum's delta function a Gaussian's standard deviation of 1.2 meV, which is four spacings of the lower half of the modes. The modes have Bose–Einstein statistics, and the structure is frozen at every temperature. Anharmonicity, the long free paths of sound waves, any electrons' heat and a film's interfaces are left out.", "known_error": "It usually reads low, and it failed its check on films. For about 55 bulk oxide glasses at room temperature, it gave a median 0.8 of the measured value, and 0.65 to 1.1 for eight in ten. About a quarter of those were measured as diffusivities, which we multiplied by our own heat capacities. For 19 oxide and nitride films the median was 0.8 too, but that range was 0.5 to 1.6, and it predicted the changes between one laboratory's films no better than assuming none. In–Zn and In–Ga–Zn oxides read 0.45 to 0.75, and no oxide of Hf or Zr could be checked. Other temperatures are nearly unchecked, and the cold values can be much lower still, as Si₃N₄'s was at 100 K.", "at_300_k_w_per_m_k": 0.915, "along_x_y_and_z_at_300_k_w_per_m_k": [0.931, 0.936, 0.877], "by_temperature_w_per_m_k": {"100 K": 0.458, "150 K": 0.634, "200 K": 0.761, "250 K": 0.851, "300 K": 0.915, "400 K": 0.994, "500 K": 1.04, "600 K": 1.06}}, "dielectric_response": {"method": "Perturbation theory in r²SCAN+rVV10 by our DFT code, on a shifted 2×2×2 mesh, with the ions' part from the harmonic modes at Γ. One soft mode can dominate that part in a cell.", "known_error": "These weren't themselves checked against measurements. In 356 oxide cells both constants were a median 2% above those of a method in VASP, whose static constant erred by about 25% against measured oxides. That one was 1.6 to 1.8 times too high for five of nine films with much La or Zr, and only 0.4 to 0.6 of the four highest measured constants, those of Nb₂O₅, SrTa₂O₆, LaLuO₃ and a bismuth borate.", "electronic_dielectric_constant": 4.01, "static_dielectric_constant": 17.3, "mean_born_charges_e": {"Al": 2.95, "O": -2.17, "Sn": 4.03, "Zn": 2.21, "Zr": 4.93}}, "run_times": ["r²SCAN+rVV10 relaxation, perturbation theory with a field and Allen–Feldman sums in our DFT code (99 atoms): 477 s on 16 vCPUs (AMD EPYC)."]}